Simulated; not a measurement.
{"formula": "CaB4O7", "space_group": "Pmn2_1", "property": "effective masses", "method": {"name": "r²SCAN without spin–orbit coupling or phonons, as the bare bands' conductivity masses, averaged over each edge's carriers at 300 K", "program": "The DFT code and BoltzTraP2 26.3.1"}, "notes": ["A carrier's mass is the harmonic mean over directions.", "The distance to the next band is the least at one k-point, among the states within 0.1 eV of the edge.", "Coordinates of k are in the reciprocal axes of the conventional cell.", "The remaining notes are on the crystal's structure and ground state.", "A real form can lie above another if it is made at high pressure or temperature. DFT can also misrank two forms, as r²SCAN puts rutile above anatase, and hcp Co above bcc.", "The gap in r²SCAN is typically 20 to 30% too narrow, by our tests."], "caution": "Some of these results are doubtful; see the notes after them.", "values": {"electron_mass_mₑ": 2.2, "electron_masses_by_direction_mₑ": {"along a": 1.5, "along c": 2.2, "along b": 4.1}, "electron_density_of_states_mass_mₑ": 2.2, "effective_density_of_conduction_states_at_300_K_per_cm3": 8.4e+19, "conduction_bottom_at": "Γ", "distance_to_the_next_conduction_band_eV": 0.23, "hole_mass_mₑ": 4.2, "hole_masses_by_direction_mₑ": {"along c": 2.2, "along b": 7.4, "along a": 8.0}, "hole_density_of_states_mass_mₑ": 7.5, "effective_density_of_valence_states_at_300_K_per_cm3": 5.2e+20, "valence_top_at": "zone-boundary point k = (0.5, 0.5, 0.5)", "distance_to_the_next_valence_band_eV": 0.0}, "structure": {"cell": {"a": 10.583, "b": 4.367, "c": 4.191}, "sites": [["Ca", "2a", 0, 0.1952, 0], ["B", "4b", 0.1205, 0.673, 0.4934], ["B", "4b", 0.2493, 0.8218, 0.0163], ["O", "2a", 0, 0.7831, 0.6033], ["O", "4b", 0.1336, 0.7229, 0.153], ["O", "4b", 0.1378, 0.3522, 0.5706], ["O", "4b", 0.2251, 0.8629, 0.6572]], "relaxed_in": "r²SCAN", "starting_structure": "a calculated one from the Materials Project"}, "ground_state": {"method": "r²SCAN", "program": "dft", "energy_above_hull_meV_per_atom": 6, "magnetic_order": "none"}, "notes_on_the_results": {"notes": ["Two bands meet at the valence top.", "The remaining notes are on the crystal's structure and ground state.", "The crystal lies 6 meV per atom above another structure of this formula, one from the Materials Project in space group P2_1/c."], "on_the_method": {"known_error": "We have no test on bands as narrow as its holes', whose masses depend strongly on the functional, and whose real carriers often hop as small polarons, while in our tests the electrons' masses of 12 semiconductors were 8% off HSE06's."}}, "run_times": {"this_property": ["r²SCAN single point with band energies, 6 runs (24 atoms, 60 k-points): from 7 s (bands at 64 k-points) to 29 s (bands at 320 k-points) on 16 vCPUs (AMD EPYC), summing to 1.8 min.", "r²SCAN single point with band energies (24 atoms, 60 k-points, bands at 1 k-point): 16 s on 4 vCPUs (Intel Xeon).", "BoltzTraP2, band interpolation and Boltzmann transport (24 atoms, 6 bands, 609 irreducible k-points): 30 s on 4 vCPUs (AMD EPYC).", "Together these used 32 vCPU-minutes."]}}